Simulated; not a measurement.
{"formula": "Zr5Sn3", "space_group": "P6_3/mcm", "property": "electric field gradients and quadrupole couplings", "method": {"name": "r²SCAN", "program": "dft", "known_error": "In our tests on 74 crystals, 83 quadrupole couplings of various elements lay typically 10% from the measured ones, and within 25% four times in five, though small ones can be far off."}, "notes": ["Spin–orbit coupling is left out, which can move the gradients at and beside Sn. In our tests it moved some heavy elements' by next to nothing, and Bi's in Bi₂Se₃ by over half."], "caution": "Some of these results are doubtful; see the notes after them.", "structure": {"cell": {"a": 8.521, "c": 5.795}, "sites": [["Zr", "4d", "1/3", "2/3", 0], ["Zr", "6g", 0.2484, 0, 0.25], ["Sn", "6g", 0.6089, 0, 0.25]], "relaxed_in": "r²SCAN", "starting_structure": "a calculated one from the Materials Project"}, "values": {"sites": null}, "ground_state": {"method": "r²SCAN", "program": "dft", "energy_above_hull_meV_per_atom": 0, "magnetic_order": "none"}, "notes_on_the_results": {"notes": ["The gradients are for atoms at rest. Vzz is the tensor's principal value of largest size, in 10²¹ V/m², and η its asymmetry. C_Q is the size of eQVzz/h, for ⁹¹Zr, which has spin 5/2 and Q = −176 mb (Stone, IAEA, INDC(NDS)-0833, 2021). A site's number counts its element's sites in the structure's order. None is given as a value, since a gradient at Zr didn't settle.", "The gradient at Zr1 didn't settle, since its Vzz of about −0.04 changes by 0.23 on a coarser mesh of k-points.", "At Zr2, Vzz = −5.48 at right angles to c (towards a neighbouring Sn) and η = 0.38, so ⁹¹Zr has C_Q = 23.3 MHz and its highest NQR line at 6.81 MHz.", "Vzz at other sites: Sn +10.8 (with η = 0.83, so of unsure sign).", "At another element's site that isn't called unsure, a coarser mesh of k-points may change the gradient by up to a quarter, or by 0.04 × 10²¹ V/m² where it is small."]}, "run_times": {"this_property": ["r²SCAN single point with electric field gradients (16 atoms, 704 k-points): 12 s on 16 vCPUs (AMD EPYC).", "r²SCAN single point with electric field gradients (16 atoms, 324 k-points): 22 s on 4 vCPUs (AMD EPYC).", "Together these used 4.7 vCPU-minutes."]}}